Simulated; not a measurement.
{"formula": "BaZrWO6", "space_group": "P-31c", "property": "orbital make-up of the electronic states", "method": {"name": "r²SCAN, with Löwdin's projections of the states", "program": "our DFT code", "known_error": "In our tests on 61 crystals, our DFT code and VASP agreed within 0.05 eV on a centre and 1 point on a share nine times in ten, but another choice of orbitals often changes a share by 10 to 60% of itself, and typically moves a centre by 0.1 eV, or by 0.3 for an early metal's d and 0.7 for a metal's p."}, "notes": ["Our DFT code projects the states on free atoms' orbitals, made orthogonal by Löwdin's method, and our own script averages over energy, so counts and shares are approximate.", "A shell's centre is the mean energy of the middle 80% of its filled states, over all its element's atoms, and its marks are the means around their 10% and 90% points. Its count includes its share of the bonds, so a formally empty shell has one too.", "What a shell has below the lowest energy that is counted, as in the 2s bands of N, O and F, is left out, so its count can be short.", "Energies are from the valence-band top, and states are counted down to −12 eV, or −17 for Ba 5p. A shell may have gaps between its marks, so its centre is a mean and needn't be a level. Weight in a distant band can pull a mark far out, and the centre too.", "The shares of the highest filled and the lowest empty state are means over any states that are degenerate with them. Those within 0.3 eV can differ, since a flatter band nearby can outweigh that state.", "The rest of the states lies in shells that aren't named, such as most elements' outer s, or in no orbital, as between the atoms. Most metals' empty p shells aren't projected on, so their neighbours' counts and shares take in part of that weight.", "The empty d shell of Ba is projected on for the shares, and not for the counts.", "The d shell of Ba is wide enough to take in part of the neighbours' states, so its weight in the filled states can be too high.", "These states are calculated without spin–orbit coupling, which would split Ba 5p and W 5d.", "The remaining notes are on the crystal's structure and ground state.", "In a wide-gap oxide of Ti, V, Nb, Ta, Mo or W, the gap in r²SCAN is typically 0 to 15% below the measured edge of absorption, by our tests."], "structure": {"cell": {"a": 5.416, "c": 11.268}, "sites": [["Ba", "2b", 0, 0, 0], ["Zr", "2c", "1/3", "2/3", 0.25], ["W", "2d", "2/3", "1/3", 0.25], ["O", "12i", 0.0226, 0.4018, 0.6517]], "relaxed_in": "r²SCAN", "starting_structure": "a calculated one from the Alexandria database"}, "values": {"filled_shells": {"Ba 5p": {"electrons_per_atom": 5.9, "centre_eV": -10.08, "lower_mark_eV": -10.1, "upper_mark_eV": -9.3}, "Zr 4d": {"electrons_per_atom": 1.7, "centre_eV": -3.0, "lower_mark_eV": -4.5, "upper_mark_eV": -1.2}, "W 5d": {"electrons_per_atom": 3.0, "centre_eV": -4.09, "lower_mark_eV": -4.5, "upper_mark_eV": -3.0}, "O 2p": {"electrons_per_atom": 4.9, "centre_eV": -2.0, "lower_mark_eV": -4.2, "upper_mark_eV": -0.5}}, "shares_within_0.3_eV_of_the_valence_band_top_percent": {"O 2p": 95, "Ba 5d": 1, "the rest": 3}, "shares_within_0.3_eV_of_the_conduction_band_bottom_percent": {"W 5d": 61, "O 2p": 23, "Zr 4d": 8, "Ba 5d": 3, "the rest": 4}, "shares_of_the_highest_filled_state_percent": {"O 2p": 96, "the rest": 4}, "shares_of_the_lowest_empty_state_percent": {"W 5d": 66, "O 2p": 17, "Ba 5d": 8, "Zr 4d": 5, "the rest": 5}}, "ground_state": {"method": "r²SCAN", "program": "our DFT code", "energy_above_hull_meV_per_atom": 91, "magnetic_order": "none"}, "notes_on_the_results": {"notes": ["The highest energy at which Ba 5p holds most of the states is −9.95 eV, and the next band begins 5.35 eV above that."]}, "run_times": {"this_property": ["Our DFT code, r²SCAN single point with density of states, 2 runs (18 atoms, 108 k-points, 720-point k-mesh for the density of states): 21 s each on 16 vCPUs (AMD EPYC).", "Of these, the runs added for the analysis of the shells (methods run: r²SCAN) used 5.6 vCPU-minutes.", "Of these, the runs added for the analysis of the band edges (methods run: r²SCAN) used 5.6 vCPU-minutes.", "A calculation may also rest on runs that weren't added for it."]}}